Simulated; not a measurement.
{"formula": "LaNi2Al9", "space_group": "P6/mmm", "property": "Bader charges", "method": {"name": "r²SCAN, with Bader's analysis of the density", "program": "our DFT code", "known_error": "In our tests on over 100 crystals, our DFT code's and VASP's mean charges of an element differed by 0.01 e in the median, and by about 0.3 e at most, in perchlorates, where our DFT code's match a calculation with all the electrons."}, "notes": ["Sites are numbered by element in the order of the structure's list, and are given only where an element's atoms differ by 0.05 e or more.", "A Bader charge is not an oxidation state: in a salt it's usually smaller, and in an alloy it also counts how the atoms share the space.", "Our own script averages the atoms' charges, and gives any maximum of the density on a bond between two like atoms of a non-metal or metalloid to those atoms.", "Electrons between the atoms, as in an electride, count as an atom's unless the density has a maximum there."], "values": {"mean_charges_e": {"La": 1.3, "Ni": -4.77, "Al": 0.92}, "charges_of_unlike_sites_e": {"Al1": 1.39, "Al2": 0.68}, "mean_basin_volumes_Å3": {"La": 25.5, "Ni": 32.0, "Al": 13.0}}, "structure": {"cell": {"a": 7.845, "c": 3.868}, "sites": [["La", "1a", 0, 0, 0], ["Ni", "2c", "1/3", "2/3", 0], ["Al", "3f", 0.5, 0, 0], ["Al", "6m", 0.2118, 0.4236, 0.5]], "relaxed_in": "r²SCAN", "starting_structure": "a calculated one from the Alexandria database"}, "ground_state": {"method": "r²SCAN", "program": "our DFT code", "energy_above_hull_meV_per_atom": 38, "magnetic_order": "none"}, "notes_on_the_results": {"notes": ["The remaining notes are on the crystal's structure and ground state.", "Another structure of this formula, one from Alexandria in space group I4_1/amd, lies 8 meV per atom below the crystal."]}, "run_times": {"this_property": ["Our DFT code, r²SCAN single point with Bader charges (12 atoms, 637 k-points): 29 s on 4 vCPUs (AMD EPYC)."]}}